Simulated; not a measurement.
{"formula": "Ba6In2O", "space_group": "P2_1/c", "property": "relaxed structure and formation energy", "method": {"name": "r²SCAN", "program": "dft", "known_error": "On alloys and other crystals with few anions or none in our tests, it missed measured formation enthalpies by 0.05 eV per atom and volumes by 1.5% on average. Its competing phases and elements may have used one too. Put on one zero, their energies agreed within 0.13 meV per atom in nine of ten, but about one magnetic run in fifty ended in another state."}, "notes": ["The hull is built from a list of measured and predicted phases of these elements, in the same method. Most of those were relaxed by a learned potential and then loosely by DFT, which in a few left the potential's cell as it was.", "The states at the Fermi level are averaged over about 0.1 eV.", "A label such as Ba1 counts that element's sites, in the structure's order.", "The formation energy is relative to bcc Ba, tetragonal In and O₂ molecules.", "Our list of phases has no other structure of this formula, so none was compared.", "r²SCAN can give a metal moments that are too large, or that the real one lacks, and can choose the wrong order."], "caution": "Some of these results are doubtful; see the notes after them.", "values": {"formation_energy_eV_per_atom": -0.909, "energy_above_hull_meV_per_atom": 25, "cohesive_energy_eV_per_atom": 3.12, "band_gap_eV": 0.0, "states_at_fermi_level_per_eV_per_atom": 0.79, "unenhanced_sommerfeld_coefficient_mJ_per_K2_per_mol_of_atoms": 1.86, "density_g_per_cm3": 4.91, "volume_Å3_per_atom": 40.17, "magnetic_order": "ferromagnetic", "kind_of_order_is_decided_in_this_method": false, "net_moment_μB_per_formula_unit": 0.91, "dimensions_of_bonding": 3, "is_polar": false, "nearest_neighbours_Å": {"Ba–O": 2.73, "Ba–In": 3.46}, "neighbours": {"Ba1": "1 O at 2.76 Å, 3 In (1 at 3.46, 1 at 3.86 and 1 at 4.25 Å) and 8 Ba at 3.87 to 4.29 Å", "Ba2": "1 O at 2.73 Å, 3 In (1 at 3.58, 1 at 3.75 and 1 at 4.13 Å) and 4 Ba at 3.83 to 3.91 Å", "Ba3": "1 O at 2.75 Å, 3 In (1 at 3.59, 1 at 3.70 and 1 at 4.20 Å) and 8 Ba at 3.83 to 4.32 Å", "In": "9 Ba at 3.46 to 4.25 Å", "O": "6 Ba (2 at 2.73, 2 at 2.75 and 2 at 2.76 Å) [OBa₆ octahedron]"}, "lowest_mixture_of_other_formulas": [{"formula": "Ba3InO", "space_group": "Pm-3m", "share_of_atoms": 0.556, "formation_energy_eV_per_atom": -1.4, "structure_is_from": "OQMD"}, {"formula": "Ba28In11", "space_group": "Imm2", "share_of_atoms": 0.394, "formation_energy_eV_per_atom": -0.395, "structure_is_by_analogy": true}, {"formula": "Ba", "share_of_atoms": 0.051}], "energy_above_that_mixture_meV_per_atom": 25}, "structure": {"cell": {"a": 8.001, "b": 7.983, "c": 13.874, "beta": 125.32}, "sites": [["Ba", "4e", 0.1576, 0.0043, 0.2369], ["Ba", "4e", 0.2573, 0.743, 0.0395], ["Ba", "4e", 0.2977, 0.2212, 0.0411], ["In", "4e", 0.2587, 0.0208, 0.7487], ["O", "2a", 0, 0, 0]], "relaxed_in": "r²SCAN", "before_relaxation": {"source": "a calculated one from the Alexandria database", "space_group": "P2_1/c", "cell": {"a": 8.031, "b": 8.127, "c": 13.953, "beta": 124.96}, "sites": [["Ba", "4e", 0.1568, 0.0088, 0.2375], ["Ba", "4e", 0.2418, 0.7281, 0.0396], ["Ba", "4e", 0.3145, 0.2061, 0.042], ["In", "4e", 0.2634, 0.0406, 0.7492], ["O", "2a", 0, 0, 0]]}}, "notes_on_the_results": {"notes": ["DFT reaches this structure both by itself and after a learned potential has taken the relaxation's first steps. No distortion of lower symmetry was looked for, except any that an order of spins or orbitals brings, so the crystal may be unstable against one.", "The magnetic order is undecided, since no order with opposed spins was tried."]}, "run_times": {"relaxation_and_ground_state": ["The learned potential PET-MAD, first guess at the structure, which DFT may not use (18 atoms): 18 s on 4 vCPUs (Intel Xeon).", "r²SCAN single point, 2 runs (18 atoms, 18 k-points, spin-polarised): 52 to 70 s each on 4 vCPUs (AMD EPYC).", "r²SCAN single point, 3 runs (18 atoms, 60 k-points, light settings): from 10 s to 32 s (spin-polarised) on 16 vCPUs (AMD EPYC), summing to 63 s.", "r²SCAN relaxation, 7 runs (18 atoms): from 19 s (108 k-points, 2 steps) to 1.9 min (60 k-points, spin-polarised, 7 steps) on 16 vCPUs (AMD EPYC), summing to 7.5 min.", "r²SCAN single point with band energies (18 atoms, 126 k-points, bands at 120 k-points, spin-polarised): 2.2 min on 16 vCPUs (AMD EPYC).", "Together these used 3.0 vCPU-hours."]}}